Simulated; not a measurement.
{"formula": "MgSc6S8", "space_group": "Fm-3m", "property": "plasma frequency and Fermi velocity", "method": {"name": "r²SCAN", "program": "The DFT code and BoltzTraP2 26.3.1", "known_error": "In our tests on 28 metals, its plasma frequencies missed the measured ones by 13% in the median and were mostly too high, most of all in the magnets Fe and FeSn, at 1.7 and 2.6 times the measured."}, "notes": ["BoltzTraP2 interpolated the bands from 3276 irreducible k-points. The sums over the Fermi surface are at 300 K, without spin–orbit coupling. The plasma frequency is Drude's, unscreened. All electrons are taken to have one mean free path λ, which isn't calculated. Correlations that make electrons heavier are left out."], "values": {"plasma_frequency_eV": 4.54, "rms_fermi_velocity_1e5_m_per_s": 7.43, "resistivity_times_mean_free_path_1e-16_ohm_m2": 18.0}, "structure": {"cell": {"a": 10.389}, "sites": [["Mg", "4a", 0, 0, 0], ["Sc", "24d", 0, 0.25, 0.25], ["S", "8c", 0.25, 0.25, 0.25], ["S", "24e", 0.2476, 0, 0]], "relaxed_in": "r²SCAN", "starting_structure": "a calculated one from the Alexandria database"}, "ground_state": {"method": "r²SCAN", "program": "dft", "energy_above_hull_meV_per_atom": 15, "magnetic_order": "none"}, "notes_on_the_results": {"notes": ["On their own k-mesh, these sums have 0.27 states per eV and atom at the Fermi level."]}, "run_times": {"this_property": ["r²SCAN single point with band energies, 2 runs (15 atoms, 6×6×6 k-mesh): 12 s (bands at 20 k-points) and 14 s (bands at 35 k-points) on 4 vCPUs (AMD EPYC).", "r²SCAN single point with band energies, 12 runs (15 atoms, 6×6×6 k-mesh): from 11 s (bands at 84 k-points) to 64 s (bands at 1,638 k-points) on 16 vCPUs (AMD EPYC), summing to 5.3 min.", "BoltzTraP2, band interpolation and Boltzmann transport, 6 runs (15 atoms, 6 bands): from 4 s (35 irreducible k-points) to 23 s (1,240 irreducible k-points) on 4 vCPUs, summing to 53 s.", "BoltzTraP2, band interpolation and Boltzmann transport (15 atoms, 6 bands, 3,276 irreducible k-points): 2.8 min on 32 vCPUs (AMD EPYC).", "Together these used 3.0 vCPU-hours."]}}